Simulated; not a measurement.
{"series": "On MgF₂(110), one Mg atom takes one OH after another", "what_changes": "their number", "about": "These values are gathered from the members' own records, and the series may have further members that aren't given here. A pair of members is compared in the methods that have both. The methods disagree on it if two put it in opposite orders, each by more than any stated margin, and it's otherwise too close to tell if one is within that margin. Signs are counted likewise. A percentage is null where the mean size is within the margin. Agreement between methods doesn't show that they're right.", "quantities": [{"quantity": "the energy to take up the last ligand from its acid, in eV", "methods_and_checks": ["A model of a step in thermal atomic layer etching. Materials and reagents are varied systematically, so this pair needn't be a known or workable etch. Each value is the energy of its equation's right side less the left, so a large positive one is a very unfavourable step. What isn't in square brackets is a gas. Each gas is the one written molecule, though some would condense or form dimers, as those of Al and Ga do strongly. Plane-wave PAW DFT, with no zero-point terms. Learned potentials proposed the structures, r²SCAN+rVV10 converged them, and any other method is a single point on those. RPBE has no dispersion term, so can put a state that dispersion binds, as it does a large adsorbed molecule, far too high. This sort missed our check against the temperatures at which chlorosilanes and TiCl₄ begin to etch fluoride powders, which tests only an order. Over 17 cases, the energy of an atom's whole removal from one flat face in r²SCAN+rVV10 put 28 of 38 like pairs (74%) in the measured order, where the mark was 75% and chance gives 50%. Those cases rest on seven slabs, and no other ligand or sort of surface was tested. With two or more ligands on the atom, one search alone can miss a far lower form. "], "members": [{"member": "1", "note": "[surface] + H₂O → [Mg with 1 OH] + HF.", "r²SCAN+rVV10": 0.58, "HSE06-D3(BJ)": 0.53, "rev-vdW-DF2": 0.55, "RPBE": 0.66, "ωB97M-V": 0.54}, {"member": "2", "note": "[Mg with 1 OH] + H₂O → [Mg with 2 OH] + HF.", "r²SCAN+rVV10": 0.61, "HSE06-D3(BJ)": 0.56, "rev-vdW-DF2": 0.59, "RPBE": 0.69, "ωB97M-V": 0.57}], "agreement": {"margin": 0.03, "all methods but RPBE": {"on_each_member's_sign": {"agree": 2, "disagree": 0}, "on_each_pair's_order": {"agree": 0, "disagree": 0, "too_close_to_tell": 1}}, "all methods": {"on_each_member's_sign": {"agree": 2, "disagree": 0}, "on_each_pair's_order": {"agree": 0, "disagree": 0, "too_close_to_tell": 1}}, "HSE06-D3(BJ) against r²SCAN+rVV10": {"on_each_member's_sign": {"agree": 2, "disagree": 0}, "on_each_pair's_order": {"agree": 0, "disagree": 0, "too_close_to_tell": 1}, "mean_difference": -0.05, "mean_absolute_difference_as_percent_of_the_mean_size": 8.4, "mean_absolute_difference_in_changes_between_members_as_percent_of_their_mean_size": 0.0}, "rev-vdW-DF2 against r²SCAN+rVV10": {"on_each_member's_sign": {"agree": 2, "disagree": 0}, "on_each_pair's_order": {"agree": 0, "disagree": 0, "too_close_to_tell": 1}, "mean_difference": -0.025, "mean_absolute_difference_as_percent_of_the_mean_size": 4.2, "mean_absolute_difference_in_changes_between_members_as_percent_of_their_mean_size": 33.3}, "ωB97M-V against r²SCAN+rVV10": {"on_each_member's_sign": {"agree": 2, "disagree": 0}, "on_each_pair's_order": {"agree": 0, "disagree": 0, "too_close_to_tell": 1}, "mean_difference": -0.04, "mean_absolute_difference_as_percent_of_the_mean_size": 6.7, "mean_absolute_difference_in_changes_between_members_as_percent_of_their_mean_size": 0.0}, "RPBE against r²SCAN+rVV10": {"on_each_member's_sign": {"agree": 2, "disagree": 0}, "on_each_pair's_order": {"agree": 0, "disagree": 0, "too_close_to_tell": 1}, "mean_difference": 0.08, "mean_absolute_difference_as_percent_of_the_mean_size": 13.4, "mean_absolute_difference_in_changes_between_members_as_percent_of_their_mean_size": 0.0}}}, {"quantity": "the energy for the atom to leave with its ligands, in eV", "methods_and_checks": ["A model of a step in thermal atomic layer etching. Materials and reagents are varied systematically, so this pair needn't be a known or workable etch. Each value is the energy of its equation's right side less the left, so a large positive one is a very unfavourable step. What isn't in square brackets is a gas. Each gas is the one written molecule, though some would condense or form dimers, as those of Al and Ga do strongly. Plane-wave PAW DFT, with no zero-point terms. Learned potentials proposed the structures, r²SCAN+rVV10 converged them, and any other method is a single point on those. RPBE has no dispersion term, so can put a state that dispersion binds, as it does a large adsorbed molecule, far too high. This sort missed our check against the temperatures at which chlorosilanes and TiCl₄ begin to etch fluoride powders, which tests only an order. Over 17 cases, the energy of an atom's whole removal from one flat face in r²SCAN+rVV10 put 28 of 38 like pairs (74%) in the measured order, where the mark was 75% and chance gives 50%. Those cases rest on seven slabs, and no other ligand or sort of surface was tested. With two or more ligands on the atom, one search alone can miss a far lower form. "], "members": [{"member": "1", "note": "[Mg with 1 OH] → [vacancy] + MgF(OH). In r²SCAN+rVV10 the vacancy can heal by 1.0 eV.", "r²SCAN+rVV10": 6.29, "HSE06-D3(BJ)": 6.07, "rev-vdW-DF2": 5.54, "RPBE": 4.42, "ωB97M-V": 6.06}, {"member": "2", "note": "[Mg with 2 OH] → [vacancy] + Mg(OH)₂. In r²SCAN+rVV10 the vacancy can heal by 1.0 eV.", "r²SCAN+rVV10": 6.37, "HSE06-D3(BJ)": 6.19, "rev-vdW-DF2": 5.64, "RPBE": 4.44, "ωB97M-V": 6.16}], "agreement": {"margin": 0.03, "all methods but RPBE": {"on_each_member's_sign": {"agree": 2, "disagree": 0}, "on_each_pair's_order": {"agree": 1, "disagree": 0}}, "all methods": {"on_each_member's_sign": {"agree": 2, "disagree": 0}, "on_each_pair's_order": {"agree": 0, "disagree": 0, "too_close_to_tell": 1}}, "HSE06-D3(BJ) against r²SCAN+rVV10": {"on_each_member's_sign": {"agree": 2, "disagree": 0}, "on_each_pair's_order": {"agree": 1, "disagree": 0}, "mean_difference": -0.2, "mean_absolute_difference_as_percent_of_the_mean_size": 3.2, "mean_absolute_difference_in_changes_between_members_as_percent_of_their_mean_size": 50.0}, "rev-vdW-DF2 against r²SCAN+rVV10": {"on_each_member's_sign": {"agree": 2, "disagree": 0}, "on_each_pair's_order": {"agree": 1, "disagree": 0}, "mean_difference": -0.74, "mean_absolute_difference_as_percent_of_the_mean_size": 11.7, "mean_absolute_difference_in_changes_between_members_as_percent_of_their_mean_size": 25.0}, "ωB97M-V against r²SCAN+rVV10": {"on_each_member's_sign": {"agree": 2, "disagree": 0}, "on_each_pair's_order": {"agree": 1, "disagree": 0}, "mean_difference": -0.22, "mean_absolute_difference_as_percent_of_the_mean_size": 3.5, "mean_absolute_difference_in_changes_between_members_as_percent_of_their_mean_size": 25.0}, "RPBE against r²SCAN+rVV10": {"on_each_member's_sign": {"agree": 2, "disagree": 0}, "on_each_pair's_order": {"agree": 0, "disagree": 0, "too_close_to_tell": 1}, "mean_difference": -1.9, "mean_absolute_difference_as_percent_of_the_mean_size": 30.0, "mean_absolute_difference_in_changes_between_members_as_percent_of_their_mean_size": 75.0}}}, {"quantity": "the energy of the whole removal from this site, in eV", "methods_and_checks": ["A model of a step in thermal atomic layer etching. Materials and reagents are varied systematically, so this pair needn't be a known or workable etch. Each value is the energy of its equation's right side less the left, so a large positive one is a very unfavourable step. What isn't in square brackets is a gas. Each gas is the one written molecule, though some would condense or form dimers, as those of Al and Ga do strongly. Plane-wave PAW DFT, with no zero-point terms. Learned potentials proposed the structures, r²SCAN+rVV10 converged them, and any other method is a single point on those. RPBE has no dispersion term, so can put a state that dispersion binds, as it does a large adsorbed molecule, far too high. This sort missed our check against the temperatures at which chlorosilanes and TiCl₄ begin to etch fluoride powders, which tests only an order. Over 17 cases, the energy of an atom's whole removal from one flat face in r²SCAN+rVV10 put 28 of 38 like pairs (74%) in the measured order, where the mark was 75% and chance gives 50%. Those cases rest on seven slabs, and no other ligand or sort of surface was tested. With two or more ligands on the atom, one search alone can miss a far lower form. "], "members": [{"member": "1", "note": "[surface] + H₂O → [vacancy] + MgF(OH) + HF. In r²SCAN+rVV10 the vacancy can heal by 1.0 eV.", "r²SCAN+rVV10": 6.87, "HSE06-D3(BJ)": 6.6, "rev-vdW-DF2": 6.09, "RPBE": 5.07, "ωB97M-V": 6.6}, {"member": "2", "note": "[surface] + 2 H₂O → [vacancy] + Mg(OH)₂ + 2 HF. In r²SCAN+rVV10 the vacancy can heal by 1.0 eV.", "r²SCAN+rVV10": 7.56, "HSE06-D3(BJ)": 7.28, "rev-vdW-DF2": 6.78, "RPBE": 5.78, "ωB97M-V": 7.27}], "agreement": {"margin": 0.03, "all methods but RPBE": {"on_each_member's_sign": {"agree": 2, "disagree": 0}, "on_each_pair's_order": {"agree": 1, "disagree": 0}}, "all methods": {"on_each_member's_sign": {"agree": 2, "disagree": 0}, "on_each_pair's_order": {"agree": 1, "disagree": 0}}, "HSE06-D3(BJ) against r²SCAN+rVV10": {"on_each_member's_sign": {"agree": 2, "disagree": 0}, "on_each_pair's_order": {"agree": 1, "disagree": 0}, "mean_difference": -0.275, "mean_absolute_difference_as_percent_of_the_mean_size": 3.8, "mean_absolute_difference_in_changes_between_members_as_percent_of_their_mean_size": 1.4}, "rev-vdW-DF2 against r²SCAN+rVV10": {"on_each_member's_sign": {"agree": 2, "disagree": 0}, "on_each_pair's_order": {"agree": 1, "disagree": 0}, "mean_difference": -0.78, "mean_absolute_difference_as_percent_of_the_mean_size": 10.8, "mean_absolute_difference_in_changes_between_members_as_percent_of_their_mean_size": 0.0}, "ωB97M-V against r²SCAN+rVV10": {"on_each_member's_sign": {"agree": 2, "disagree": 0}, "on_each_pair's_order": {"agree": 1, "disagree": 0}, "mean_difference": -0.28, "mean_absolute_difference_as_percent_of_the_mean_size": 3.9, "mean_absolute_difference_in_changes_between_members_as_percent_of_their_mean_size": 2.9}, "RPBE against r²SCAN+rVV10": {"on_each_member's_sign": {"agree": 2, "disagree": 0}, "on_each_pair's_order": {"agree": 1, "disagree": 0}, "mean_difference": -1.79, "mean_absolute_difference_as_percent_of_the_mean_size": 24.8, "mean_absolute_difference_in_changes_between_members_as_percent_of_their_mean_size": 2.9}}}, {"quantity": "the energy of the whole removal from the bulk crystal, in eV", "methods_and_checks": ["A model of a step in thermal atomic layer etching. Materials and reagents are varied systematically, so this pair needn't be a known or workable etch. Each value is the energy of its equation's right side less the left, so a large positive one is a very unfavourable step. What isn't in square brackets is a gas. Each gas is the one written molecule, though some would condense or form dimers, as those of Al and Ga do strongly. Plane-wave PAW DFT, with no zero-point terms. Learned potentials proposed the structures, r²SCAN+rVV10 converged them, and any other method is a single point on those. RPBE has no dispersion term, so can put a state that dispersion binds, as it does a large adsorbed molecule, far too high. This sort missed our check against the temperatures at which chlorosilanes and TiCl₄ begin to etch fluoride powders, which tests only an order. Over 17 cases, the energy of an atom's whole removal from one flat face in r²SCAN+rVV10 put 28 of 38 like pairs (74%) in the measured order, where the mark was 75% and chance gives 50%. Those cases rest on seven slabs, and no other ligand or sort of surface was tested. With two or more ligands on the atom, one search alone can miss a far lower form. "], "members": [{"member": "1", "note": "[Mg's share of the crystal] + H₂O → MgF(OH) + HF.", "r²SCAN+rVV10": 5.04, "HSE06-D3(BJ)": 4.88, "rev-vdW-DF2": 4.49, "RPBE": 3.74, "ωB97M-V": 4.82}, {"member": "2", "note": "[Mg's share of the crystal] + 2 H₂O → Mg(OH)₂ + 2 HF.", "r²SCAN+rVV10": 5.72, "HSE06-D3(BJ)": 5.56, "rev-vdW-DF2": 5.18, "RPBE": 4.45, "ωB97M-V": 5.5}], "agreement": {"margin": 0.03, "all methods but RPBE": {"on_each_member's_sign": {"agree": 2, "disagree": 0}, "on_each_pair's_order": {"agree": 1, "disagree": 0}}, "all methods": {"on_each_member's_sign": {"agree": 2, "disagree": 0}, "on_each_pair's_order": {"agree": 1, "disagree": 0}}, "HSE06-D3(BJ) against r²SCAN+rVV10": {"on_each_member's_sign": {"agree": 2, "disagree": 0}, "on_each_pair's_order": {"agree": 1, "disagree": 0}, "mean_difference": -0.16, "mean_absolute_difference_as_percent_of_the_mean_size": 3.0, "mean_absolute_difference_in_changes_between_members_as_percent_of_their_mean_size": 0.0}, "rev-vdW-DF2 against r²SCAN+rVV10": {"on_each_member's_sign": {"agree": 2, "disagree": 0}, "on_each_pair's_order": {"agree": 1, "disagree": 0}, "mean_difference": -0.545, "mean_absolute_difference_as_percent_of_the_mean_size": 10.1, "mean_absolute_difference_in_changes_between_members_as_percent_of_their_mean_size": 1.5}, "ωB97M-V against r²SCAN+rVV10": {"on_each_member's_sign": {"agree": 2, "disagree": 0}, "on_each_pair's_order": {"agree": 1, "disagree": 0}, "mean_difference": -0.22, "mean_absolute_difference_as_percent_of_the_mean_size": 4.1, "mean_absolute_difference_in_changes_between_members_as_percent_of_their_mean_size": 0.0}, "RPBE against r²SCAN+rVV10": {"on_each_member's_sign": {"agree": 2, "disagree": 0}, "on_each_pair's_order": {"agree": 1, "disagree": 0}, "mean_difference": -1.28, "mean_absolute_difference_as_percent_of_the_mean_size": 23.9, "mean_absolute_difference_in_changes_between_members_as_percent_of_their_mean_size": 4.4}}}]}